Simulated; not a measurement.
{"title": "Selective deposition: the packing of a layer of triazole [1,2,4-triazole] on amorphous HfO₂ with 6.7 OH per nm²", "series": [{"series": "Selective deposition: a layer of triazole [1,2,4-triazole] on each surface", "what_changes": "the surface"}, {"series": "Selective deposition: a layer of each inhibitor on amorphous HfO₂ with 6.7 OH per nm²", "what_changes": "the inhibitor"}], "layer": "a layer of C₂H₂N₃ from triazole, held by N–Hf bonds, in place of some of the face's OH", "equation": "triazole + OH* → C₂H₂N₃* + H₂O", "notation": "A star marks what is bound to the surface.", "method": {"slab": "The slab was cut from a glass that the learned potential PET-MAD-S 1.6 quenched from the melt, and that r²SCAN+rVV10 relaxed to zero stress. Its lower part is held, and carries three split water molecules. That potential placed the water, and annealed the slab, and r²SCAN+rVV10 then chose among several forms. For this record DFT relaxed all but the 49 held atoms of the slab's 105 (Hf₂₈H₁₄O₆₃), in a periodic cell of 11.05 by 10.82 Å at 92° (1.19 nm²) that is 30 Å high.", "dft": "Plane-wave PAW DFT, with a cutoff of 540 eV (around which the plane waves fade out), the Γ point alone, Gaussian smearing of 0.01 eV and a dipole correction. Each gas is one molecule in a box, at the same cutoff. Structures were converged on r²SCAN+rVV10's own forces, nearly always to 0.04 eV/Å, and to 0.1 unless a doubt says otherwise, by our optimiser, in which a learned potential only chooses the next point. Each energy is then a single point with a search for lower electronic states, magnetic ones included. The values in HSE06-D3(BJ), optB88-vdW, rev-vdW-DF2 and ωB97M-V are such single points on r²SCAN+rVV10's structures, and not those methods' own minima or saddles.", "form": "Its form is the product of a first reaction on the clean face: condensation of its N–H with the face's O–H group. Our rule on r²SCAN+rVV10's rates picked it as the likeliest to last, of the forms that were calculated.", "search": "Molecules were added one at a time, from 477 starts in all, which the potential PET-MAD (PET-MAD-S 1.6, learned from r²SCAN without spin), with D3(BJ) added, relaxed and ranked. In that search each took the lowest site that was left, and the earlier ones kept theirs, though DFT may have preferred other sites at each coverage. The best were also annealed from 450 K with a second learned potential. At each listed coverage DFT took a few steps from the best few of each search, and relaxed the lowest. A lower packing may exist."}, "known_errors": ["This method's transition states missed our check against measurements: r²SCAN+rVV10 put 18 of 19, mostly of small molecules on silicon and metals, lower against the gas than experiments do, and was off by 0.38 eV on average (76% of their mean size, or 3.7 decades in a rate at 250 °C), and rev-vdW-DF2 by 0.30 eV (59%). A second check judged r²SCAN+rVV10's mean errors by pass marks that we fixed beforehand. Its measurements are mostly of small molecules, and its desorptions mostly of weakly bound ones, near 200 K. The 55 free-energy barriers to desorption from metals were 22% off, mostly too high, which passes, but is no better than guessing one value for all (rev-vdW-DF2 was 30% off, mostly too low, and misses). Without Au and Ag r²SCAN+rVV10's error is 32%, which would miss. The 31 on bare oxides and graphite were 18% off, which passes (rev-vdW-DF2 was 29% off, and misses). The 20 prefactors of desorption were 1.5 decades off, mostly too high, which only just passes, but is no better than guessing one value for all. The 16 free-energy barriers to a first reaction on metals were 26% off, mostly too low, which misses (rev-vdW-DF2 was 26% off, mostly too low, and misses). The 14 free-energy barriers to a layer's decomposition on metals were 51% off, mostly too high, which misses, and is no better than guessing one value for all (rev-vdW-DF2 was 50% off, and misses). The worst was four times too high, in a perfect layer that left its fragments no free site, and 3 more layers gave no value. The 10 chances that a precursor reacts at a collision were 4.2 decades off, too high in 8, which misses, and is no better than guessing one value for all (rev-vdW-DF2 was 4.0 decades off, too high in 8, and misses). About half of those references are our estimates from the dose that saturates a face, whereas the calculation is for its best site. The 12 chances that H₂ or CH₄ reacts at a collision with a metal were 1.6 decades off, too high in 12, which passes (rev-vdW-DF2 was 1.0 decades off, too high in 10, and passes). The 43 full layers' densities were 27% off, which misses. On metals the outcome was right for 42 of 43 molecules that react on heating, and 18 of 27 that leave whole, which misses. Another 5 of its slowest cases hadn't ended. No rate was checked for a precursor of Mo, Ru or Hf, on a native oxide, or for any precursor on a layer.", "Of 30 random early layers that were searched again, twice as hard and from another seed, 28 (nine on conductors) were compared in r²SCAN+rVV10, as the other two had since been given another form. The full layer's count changed in 10 (36%), by one molecule in seven and by two in three, so its density is rough. At the same coverage the mean energy of adding moved by 0.05 eV on average (4% of its mean size), either way. The first molecule's moved by over 0.1 eV in five, and by 0.69 eV (32%) at most.", "This is one patch of 1.2 nm² of one glass, whose sites differ from each other and from other patches'.", "Every molecule takes one form, that of the first on the clean face, and counts only if it lies about as close to the face as that. Later reactions, such as further bonds to the face or cross-links, are left out, as are the barriers to adding each molecule. The cell holds a whole number of molecules, so the density comes in steps of 0.84 per nm². A real layer has disorder and gaps that so small a cell can't show.", "Energies are electronic ones, extrapolated to no smearing, with no zero-point, thermal or entropy terms and no spin–orbit coupling. They hold for this slab and coverage, and the slab's size wasn't varied for this case.", "These are calculated steps on ideal slabs, and no forecast of whether or where a film grows, even where the methods agree. A rule that we built on such steps called 22 of 50 published cases of selective deposition rightly (44%), where always saying “no selectivity” gets 25."], "coverages": {"about": "An energy of adding is the equation's, for each molecule that was added since the row before, and is negative where that is favourable. Heights are those of each molecule's top atom above the clean face's four highest heavy atoms. The hidden share and the widest opening (a circle's diameter) are of the molecules' van der Waals spheres, seen from straight above. The spacing is the mean distance to the nearest molecule's foot. Charges are Bader's, for each molecule's largest fragment. All but the energies are r²SCAN+rVV10's.", "in_order": [{"molecules": 0, "per_nm2": 0.0, "protons_on_the_face": {"O–H": 8}, "dipole_e_Å": 0.45, "levels_from_the_vacuum_eV": {"highest_filled": -5.68, "lowest_empty": -1.4}}, {"molecules": 1, "per_nm2": 0.8, "energy_of_adding_eV": {"r²SCAN+rVV10": -0.46, "rev-vdW-DF2": -0.36, "optB88-vdW": -0.42, "HSE06-D3(BJ)": -0.56, "ωB97M-V": -0.46}, "bonds_to_the_face": {"N–Hf": {"for_each_molecule": 2.0, "mean_Å": 2.28}}, "heights_Å": [1.8], "spacing_Å": 10.8, "hidden_share": 0.15, "widest_opening_Å": 9.2, "charge_e": -0.71, "protons_on_the_face": {"O–H": 7}, "dipole_e_Å": 0.14, "levels_from_the_vacuum_eV": {"highest_filled": -6.25, "lowest_empty": -1.99}}, {"molecules": 2, "per_nm2": 1.7, "bonds_to_the_face": {"N–Hf": {"for_each_molecule": 2.0, "mean_Å": 2.29}}, "heights_Å": [1.8, 2.1], "spacing_Å": 4.9, "hidden_share": 0.33, "widest_opening_Å": 7.2, "charge_e": -0.71, "protons_on_the_face": {"O–H": 6}, "dipole_e_Å": -0.03, "levels_from_the_vacuum_eV": {"highest_filled": -6.56, "lowest_empty": -2.17}}, {"molecules": 3, "per_nm2": 2.5, "bonds_to_the_face": {"N–Hf": {"for_each_molecule": 1.7, "mean_Å": 2.28}}, "hydrogen_bonds": {"the face's O–H to its N": {"for_each_molecule": 0.7, "mean_Å": 1.92}}, "heights_Å": [1.7, 1.8, 4.0], "spacing_Å": 3.7, "hidden_share": 0.48, "widest_opening_Å": 6.9, "charge_e": -0.7, "protons_on_the_face": {"O–H": 5}, "dipole_e_Å": -0.51, "levels_from_the_vacuum_eV": {"highest_filled": -7.26, "lowest_empty": -2.9}}, {"molecules": 4, "per_nm2": 3.3, "bonds_to_the_face": {"N–Hf": {"for_each_molecule": 2.2, "mean_Å": 2.36}}, "hydrogen_bonds": {"the face's O–H to its N": {"for_each_molecule": 0.2, "mean_Å": 2.15}}, "heights_Å": [-0.3, 1.6, 1.8, 2.7], "spacing_Å": 4.3, "hidden_share": 0.7, "widest_opening_Å": 2.9, "charge_e": -0.71, "protons_on_the_face": {"O–H": 4}, "dipole_e_Å": -0.08, "levels_from_the_vacuum_eV": {"highest_filled": -6.67, "lowest_empty": -2.4}}, {"molecules": 5, "per_nm2": 4.2, "is": "the full layer", "bonds_to_the_face": {"N–Hf": {"for_each_molecule": 2.2, "mean_Å": 2.35}}, "hydrogen_bonds": {"the face's O–H to its N": {"for_each_molecule": 0.2, "mean_Å": 2.08}}, "heights_Å": [-0.3, 1.6, 1.8, 2.7, 2.7], "spacing_Å": 4.0, "hidden_share": 0.83, "widest_opening_Å": 1.8, "charge_e": -0.71, "protons_on_the_face": {"O–H": 3}, "dipole_e_Å": -0.28, "levels_from_the_vacuum_eV": {"highest_filled": -6.97, "lowest_empty": -2.91}}, {"molecules": 6, "per_nm2": 5.0, "is": "one more than the full layer", "bonds_to_the_face": {"N–Hf": {"for_each_molecule": 2.2, "mean_Å": 2.34}}, "hydrogen_bonds": {"the face's O–H to its N": {"for_each_molecule": 0.2, "mean_Å": 2.28}}, "heights_Å": [-0.4, 1.8, 1.8, 2.2, 2.4, 2.9], "spacing_Å": 3.5, "hidden_share": 0.89, "widest_opening_Å": 1.6, "charge_e": -0.71, "protons_on_the_face": {"O–H": 2}, "dipole_e_Å": -0.41, "levels_from_the_vacuum_eV": {"highest_filled": -7.18, "lowest_empty": -3.13}}]}, "full_layer": {"criterion": "By our own criterion the layer is full once further molecules would each gain over 0.8 eV less than the first, on average. That is, roughly and within bounds of our own, how much more weakly a molecule could bind and still be taken up and stay at 200 °C.", "molecules": 5, "per_nm2": 4.2, "count_by_each_method_among_the_listed_coverages": {"r²SCAN+rVV10": 5, "rev-vdW-DF2": 5, "optB88-vdW": 5, "HSE06-D3(BJ)": 5, "ωB97M-V": 5}}, "values": [{"quantity": "the energy of adding the first molecule", "eV": {"r²SCAN+rVV10": -0.46, "rev-vdW-DF2": -0.36, "optB88-vdW": -0.42, "HSE06-D3(BJ)": -0.56, "ωB97M-V": -0.46}, "agreement": "The slab's 5 methods with dispersion agree on the sign, and span 0.20 eV, or 43% of r²SCAN+rVV10's value."}, {"quantity": "the mean energy of adding a molecule, up to the full layer", "eV": {"r²SCAN+rVV10": -0.35, "rev-vdW-DF2": -0.27, "optB88-vdW": -0.36, "HSE06-D3(BJ)": -0.42, "ωB97M-V": -0.43}, "agreement": "The slab's 5 methods with dispersion agree on the sign, and span 0.16 eV, or 46% of r²SCAN+rVV10's value."}], "structure": {"about": "The full layer as r²SCAN+rVV10 relaxed it, in Å, without the hydrogens on carbon. The vacuum lies along +z.", "cell_in_the_plane": [[11.05, 0.0], [-0.3, 10.82]], "molecules": ["C 1.95 9.90 18.08; N 2.32 10.50 19.22; C 3.25 11.36 18.80; N 3.46 11.30 17.48; N 2.62 10.33 17.01", "C 7.17 8.52 17.97; N 6.25 8.97 18.83; C 5.27 8.07 18.68; N 5.55 7.12 17.79; N 6.80 7.43 17.31", "C 6.08 3.91 19.69; N 6.81 2.83 19.98; C 6.59 2.05 18.92; N 5.76 2.58 18.02; N 5.42 3.82 18.54", "C 2.36 5.77 19.58; N 1.11 6.19 19.74; C 0.85 6.75 18.55; N 1.87 6.70 17.70; N 2.87 6.04 18.38", "C 8.95 3.00 16.84; N 9.18 1.71 17.15; C 10.53 1.65 17.10; N 11.10 2.80 16.74; N 10.05 3.68 16.56"], "atoms_of_the_face_that_they_are_bonded_to": "Hf 4.52 5.26 17.03; Hf 10.33 5.08 14.66; Hf 2.22 10.09 14.75; Hf 7.51 6.55 15.30; Hf 7.92 0.25 15.25; Hf 4.90 1.75 16.00; Hf 1.88 3.20 15.15; Hf 1.85 6.92 15.41"}, "run_times": ["search for a layer's packing with the learned potential PET-MAD and D3(BJ), 8 runs (112 to 161 atoms): 3 to 559 s each on 32 vCPUs (AMD EPYC).", "r²SCAN+rVV10 relaxation, with the learned potential PET-MAD choosing the steps, 3 runs (105 to 125 atoms): 19 to 130 s each on 16 vCPUs (AMD EPYC).", "r²SCAN+rVV10 single point, with a search for lower electronic states, 10 runs (105 to 140 atoms): 85 to 644 s each on 16 vCPUs (AMD EPYC, Intel Xeon).", "anneals by molecular dynamics, and relaxations with a learned potential, and not DFT, 7 runs (110 to 140 atoms): 117 to 186 s each on one shared H100.", "r²SCAN+rVV10 start of a relaxation, with the learned potential PET-MAD choosing the steps, 35 runs (110 to 140 atoms): 39 to 480 s each on 16 vCPUs (AMD EPYC, Intel Xeon).", "r²SCAN+rVV10 relaxation of a molecule in the DFT code, with the learned potential PET-MAD choosing the steps, 2 runs (3 to 8 atoms): 20 to 30 s each on 8 vCPUs (AMD EPYC, Intel Xeon).", "r²SCAN+rVV10 single point of a molecule in the DFT code, with a search for lower electronic states, 2 runs (3 to 8 atoms): 14 to 21 s each on 8 vCPUs (AMD EPYC).", "search for a layer's weakest molecule with the learned potential PET-MAD and D3(BJ) (140 atoms): 216 s on 16 vCPUs (AMD EPYC).", "rev-vdW-DF2 single point, with a search for lower electronic states, 7 runs (105 to 135 atoms): 43 to 223 s each on 16 vCPUs (AMD EPYC, Intel Xeon).", "optB88-vdW single point, with a search for lower electronic states, 7 runs (105 to 135 atoms): 46 to 186 s each on 16 vCPUs (AMD EPYC, Intel Xeon).", "HSE06-D3(BJ) single point, with a search for lower electronic states (105 atoms): 22 s on one H200.", "ωB97M-V single point, with a search for lower electronic states (105 atoms): 39 s on one H200.", "HSE06-D3(BJ) single point, with a search for lower electronic states, 6 runs (110 to 135 atoms): 456 to 1,919 s each on 16 vCPUs (AMD EPYC, Intel Xeon).", "ωB97M-V single point, with a search for lower electronic states, 6 runs (110 to 135 atoms): 1,881 to 4,865 s each on 16 vCPUs (AMD EPYC, Intel Xeon).", "rev-vdW-DF2 single point of a molecule in the DFT code, with a search for lower electronic states, 2 runs (3 to 8 atoms): 15 to 16 s each on 8 vCPUs (AMD EPYC, Intel Xeon).", "optB88-vdW single point of a molecule in the DFT code, with a search for lower electronic states, 2 runs (3 to 8 atoms): 15 to 19 s each on 8 vCPUs (AMD EPYC, Intel Xeon).", "HSE06-D3(BJ) single point of a molecule in the DFT code, with a search for lower electronic states, 2 runs (3 to 8 atoms): 16 to 19 s each on 8 vCPUs (AMD EPYC, Intel Xeon).", "ωB97M-V single point of a molecule in the DFT code, with a search for lower electronic states, 2 runs (3 to 8 atoms): 46 to 64 s each on 8 vCPUs (AMD EPYC, Intel Xeon)."]}